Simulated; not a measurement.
{"formula": "CrBrCl2", "space_group": "C2/m", "property": "refractive index and optical absorption", "method": {"name": "r²SCAN+U+rVV10 by independent particles, moved to HSE06's gap, without excitons, local fields, phonons or spin–orbit coupling", "program": "dft", "known_error": "We have no test on magnets, and in our tests on 54 other crystals with direct gaps over 1.2 eV, it missed the refractive index measured below the gap by 3% on average."}, "notes": ["In a magnet one shift for all transitions is crude, and those within an ion's own shell, which colour many such crystals, are missing. Local fields would lower the index and the absorption most for light polarised perpendicular to its layers. In our tests on four layered semiconductors, that index less the one within the layers was 0.2 to 0.6 too high, so a large birefringence may be half the real one, and a small one many times too small or of the wrong sign.", "The onsets share the error of HSE06's gap. In our tests on 44 magnetic insulators of 3d metals, HSE06 missed the measured gap, mostly an edge of absorption, by 0.7 eV on average, and was usually too wide.", "Coordinates of k are in the reciprocal axes of the conventional cell.", "The remaining notes are on the crystal's structure and ground state.", "In our tests on five chlorides and bromides, the gap in r²SCAN with a U was up to 1.5 eV too narrow.", "r²SCAN+U+rVV10 can choose the wrong magnetic order, or give one to a crystal that really has none."], "caution": "The crystal's structure or ground state is in some doubt; see the notes after the results.", "structure": {"cell": {"a": 6.014, "b": 10.738, "c": 6.15, "beta": 107.13}, "sites": [["Cr", "4g", 0, 0.1697, 0], ["Br", "4i", 0.227, 0, 0.2457], ["Cl", "8j", 0.2467, 0.3209, 0.227]], "relaxed_in": "r²SCAN+U+rVV10 (U = 1 eV on Cr)", "starting_structure": "a calculated one, made by putting other elements into a structure from the Materials Project or the Crystallography Open Database and relaxing it with the learned potential PET-OMat"}, "values": {"refractive_index_at_long_wavelengths": 2.06, "electronic_permittivity": 4.23, "refractive_index_at_589_nm": 2.14, "refractive_index_at_589_nm_by_polarisation": {"at 11° from c": 2.05, "at 28° from a": 2.16, "along b": 2.21}, "birefringence_at_long_wavelengths": 0.126, "birefringence_at_589_nm": 0.157, "abbe_number": 16, "onset_of_direct_absorption_at_1_per_μm_eV": 3.57, "onset_above_band_gap_eV": 0.26, "onset_of_direct_absorption_at_10_per_μm_eV": 3.78, "direct_absorption_at_589_nm_per_μm": 0, "efficiency_of_an_ideal_solar_cell_0.5_μm_thick_by_direct_absorption_percent": 1.0}, "ground_state": {"method": "r²SCAN+U+rVV10", "program": "dft", "energy_above_hull_meV_per_atom": 1, "magnetic_order": "ferromagnetic", "kind_of_order_is_decided_in_this_method": false}, "notes_on_the_results": {"notes": ["Every transition is moved up by 1.14 eV, which makes the least direct gap 3.47 eV, as in HSE06. The band gap in HSE06 is 3.31 eV, and without phonons nothing is absorbed between the two.", "The transition across r²SCAN+U+rVV10's least direct gap, at the zone-boundary point k = (0, 1, 0), is forbidden or nearly so: its Kane energy 2|p|²/m is under 0.01 eV. The first transition at that point whose mean Kane energy is 1 eV or more lies 1.35 eV higher.", "Some polarisation reaches 1 per μm at 3.53 eV, and at 3.62 eV all of them do, a spread of 0.08 eV. The first polarisation lies at 25° from a and the last perpendicular to the ab plane, 64° apart.", "Up to 10 eV, the mean ε₂, smoothed by 0.1 eV, has 5 peaks, of which the lowest in energy and the most prominent are 2.9 at 4.1 eV, 4.9 at 5.5 eV, 5.1 at 6.1 eV and 3.7 at 7.1 eV.", "The remaining notes are on the crystal's structure and ground state.", "The magnetic order is undecided, since the lowest states are too close to rank with confidence.", "The gap depends on the order: in r²SCAN+U+rVV10 and on the same k-points, another state, with opposed spins and no net moment, has a gap that is 0.29 eV wider."]}, "run_times": {"this_property": ["HSE06 single point with band energies (8 atoms, 36 k-points, bands at 5 k-points, spin-polarised): 19 s on 16 vCPUs (AMD EPYC).", "r²SCAN+U+rVV10 single point with independent-particle optics (8 atoms, 192 k-points, 84 bands, k·p interpolation between the k-points, spin-polarised): 32 s on 16 vCPUs (AMD EPYC).", "r²SCAN+U+rVV10 single point with independent-particle optics (8 atoms, 192 k-points, 1 k-point for the optics, 25 empty bands, spin-polarised): 33 s on 16 vCPUs (AMD EPYC).", "Together these used 22 vCPU-minutes."]}}